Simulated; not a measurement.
{"formula": "BiAlO4", "space_group": "Cmmm", "property": "effective masses", "method": {"name": "r²SCAN without spin–orbit coupling or phonons, as the bare bands' conductivity masses, averaged over each edge's carriers at 300 K", "program": "The DFT code and BoltzTraP2 26.3.1"}, "notes": ["A carrier's mass is the harmonic mean over directions.", "The distance to the next band is the least at one k-point, among the states within 0.1 eV of the edge.", "Spin–orbit coupling on its heavy atoms can change the masses markedly."], "caution": "Some of these results are doubtful; see the notes after them.", "structure": {"cell": {"a": 6.465, "b": 6.555, "c": 3.16}, "sites": [["Bi", "2a", 0, 0, 0], ["Al", "2c", 0.5, 0, 0.5], ["O", "4g", 0.3194, 0, 0], ["O", "4j", 0, 0.2118, 0.5]], "relaxed_in": "r²SCAN", "starting_structure": "a calculated one from the Alexandria database"}, "values": {"electron_mass_mₑ": 0.18, "electron_masses_by_direction_mₑ": {"along a": 0.14, "along b": 0.21, "along c": 0.22}, "electron_density_of_states_mass_mₑ": 0.18, "effective_density_of_conduction_states_at_300_K_per_cm3": 1.9e+18, "conduction_bottom_at": "Γ", "distance_to_the_next_conduction_band_eV": "over 5", "hole_mass_mₑ": 1.5, "hole_masses_by_direction_mₑ": {"along a": 1.2, "along b": 1.7, "along c": 1.8}, "hole_density_of_states_mass_mₑ": 1.5, "effective_density_of_valence_states_at_300_K_per_cm3": 4.5e+19, "valence_top_at": "Γ", "distance_to_the_next_valence_band_eV": 0.54}, "ground_state": {"method": "r²SCAN", "program": "dft", "energy_above_hull_meV_per_atom": 104, "magnetic_order": "none"}, "notes_on_the_results": {"notes": ["Electrons, whose edge lies at Γ: 0.14 mₑ along a, 0.21 along b and 0.22 along c, with a harmonic mean of 0.18. Their density-of-states mass, with all bands and valleys, is 0.18 mₑ. At the edge's own wavevector, the next band lies 5.70 eV higher. Among the states within 0.1 eV of the edge, that vertical distance falls to about 5.59 eV.", "The gap of these bands, 0.44 eV, is well under HSE06's with spin–orbit coupling, 1.52, so a light band's mass is probably too light.", "The remaining notes are on the crystal's structure and ground state.", "In r²SCAN, a gap as narrow as this crystal's is often half the real one, or less."], "on_the_method": {"known_error": "These bands' gap is far from HSE06's, which our tests don't cover, and a light band's mass can then be off by a factor of two or more."}}, "run_times": {"this_property": ["r²SCAN single point with band energies, 6 runs (6 atoms, 320 k-points): from 7 s (bands at 41 k-points) to 12 s (bands at 320 k-points) on 4 vCPUs (AMD EPYC), summing to 55 s.", "BoltzTraP2, band interpolation and Boltzmann transport (6 atoms, 2 bands, 386 irreducible k-points): 28 s on 4 vCPUs (Intel Xeon).", "Together these used 5.5 vCPU-minutes."]}}